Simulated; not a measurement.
{"material": "amorphous SiO₂/largely crystalline HfO₂ with an oxide layer of 75% Ag and 25% C", "family": "dipole layers between amorphous silica and largely crystalline hafnia", "design": {"dopant": "C", "codopant": "Ag", "share": 75}, "added_cations_1e14_per_cm2": {"Ag": 5.44, "C": 1.81}, "method": "Learned potentials made this structure. NEP89 quenched the two films, and PET-MAD relaxed them, and then, with every mass set to 25 u, melted the middle of the stack at 5000 K, held it at 3200 K for 4.5 ps, cooled it to 1400 K in 9 ps and then to 100 K, and relaxed it. r²SCAN at 500 eV (PAW, Γ point, dipole correction) then relaxed it for up to 12 steps, towards 0.12 eV/Å. Atoms tagged 0 stayed where the potentials put them, and those tagged 2 moved as one body. The undoped stacks' and crystalline oxides' values were calculated beforehand in the DFT code, with the same PAW files. A threshold shift is the vacuum step of a blank, which is the same stack with a layer of HfO₂, less this stack's. In trials with C alone, no chain of bonds joined the silica to the hafnia in 12 of 16 cells. The shift of such a cell is that of two separate faces with the oxide between them, and not of a bonded gate stack. About half of the carbon was free CO₂.", "check_against_measurements": "This method missed its check: for six elements, differences between mean shifts were 0.32 V off, where 0.25 was allowed and predicting no change gives 0.44. That supports a large change's direction, and not its size. The other quantities are unchecked. No measured shift was compared for Ag. No measured shift was compared for C.", "limits": "There is no silicon channel, gate metal or fixed charge, and the layer was put at the interface by hand. The potentials have no explicit long-range electrostatics. PET-MAD's energies favour large dipoles more than r²SCAN's do, so it probably exaggerates differences between layers. The slab's free faces can set its gap. The melt's height is fixed by an assumed volume for each oxide, which the added thickness mostly repeats.", "note": "This is one small glass. Its step scatters from glass to glass by 0.6 to 1.2 V, depending on the layer, so only the mean of many is a prediction. A state's shares are as the DFT code divides it among the atoms, and another division would give other shares.", "zero_of_the_shifts": "The blank only adds HfO₂ to HfO₂, which should shift nothing, yet its vacuum step lies 0.26 ± 0.05 V from that of the stack with no layer, for an unknown cause. So the zero of these shifts is unsure by about that much, and those from the blank were mostly more negative than the measured ones.", "threshold_shift_of_all_cells_V": {"mean": -0.906, "standard_error": 0.093, "cells": 125, "mean_from_the_stack_with_no_layer": -0.631}, "r2SCAN": {"vacuum_step_hafnia_less_silica_eV": 0.745, "slab_gap_eV": 2.025, "highest_filled_state_shares": {"Si": 0.0, "O": 0.47, "Hf": 0.02, "Ag": 0.51, "C": 0.0}, "lowest_empty_state_shares": {"Si": 0.06, "O": 0.42, "Hf": 0.02, "Ag": 0.49, "C": 0.0}, "threshold_shift_V": -2.272, "largest_force_left_eV_per_angstrom": 0.069, "dopants": {"Ag": {"effective_coordination_number": 2.62, "oxygen_bond_angstrom": 2.254, "share_of_its_oxygens_on_Si": 0.08, "share_of_its_oxygens_on_Hf": 0.75}, "C": {"effective_coordination_number": 2.96, "oxygen_bond_angstrom": 1.289, "share_of_its_oxygens_on_Si": 0.0, "share_of_its_oxygens_on_Hf": 0.67}}, "Si_O_Si_bridges": 48, "oxygens_on_one_Si": 0, "O_O_bonds": 0}, "structure_from_the_learned_potentials": {"cell_angstrom": [10.5, 10.5, 29.0], "elements": "Si Si O O Si O Si O Si Si O O O O O O Si O O Si O O Si O O O O O Si O O O O Si O O Si Si O O Si O Si Si O O Si Si O O O O O O Si O O O O O O O Si O O Si O Si Si O O Si O O O Hf Hf O Hf Hf O Hf Hf O O O O O O Hf O O O O O O O O O Hf Hf O O O Hf Hf O O O Hf O O O O Hf O Hf O O Hf Hf O Hf Hf Hf Hf O O O O O Hf O Hf O O O O O Hf O O O Hf O Ag O O C Ag O O Ag O O Ag Ag Ag C", "tags": "101011110001111000100001101100000001100111100011101010011100011000010001112212221112122122111221222121121112122221211122121121211122221121211122111111111111111", "positions_angstrom": [[0.785, 4.005, 11.863], [3.743, 7.962, 6.165], [9.584, 7.846, 12.718], [6.683, 7.696, 8.06], [9.251, 6.428, 11.951], [1.213, 7.802, 9.512], [6.265, 9.61, 12.031], [2.717, 5.63, 9.235], [7.82, 4.75, 7.218], [2.595, 2.684, 7.494], [5.491, 1.182, 6.331], [2.554, 0.778, 12.556], [5.004, 5.459, 12.53], [5.227, 0.176, 12.743], [6.05, 9.823, 10.419], [7.615, 5.301, 8.736], [2.109, 6.927, 8.474], [10.08, 1.79, 8.331], [6.088, 6.71, 10.459], [6.416, 6.373, 8.944], [4.412, 10.348, 8.293], [3.906, 3.559, 7.814], [4.159, 0.345, 6.757], [7.846, 9.862, 12.38], [5.931, 8.075, 12.584], [9.396, 4.462, 7.055], [4.31, 2.788, 12.649], [4.27, 1.194, 10.561], [6.806, 7.455, 6.448], [1.114, 6.364, 7.342], [6.284, 1.548, 8.828], [2.072, 2.208, 8.931], [2.573, 7.153, 5.313], [4.028, 4.717, 8.935], [5.128, 5.672, 8.282], [0.4, 3.602, 10.329], [10.091, 8.02, 9.579], [6.64, 1.864, 7.262], [7.368, 5.939, 6.193], [2.378, 4.538, 12.144], [0.969, 1.067, 12.25], [10.295, 5.217, 12.347], [9.394, 9.379, 12.135], [9.496, 8.738, 6.52], [3.752, 9.564, 5.865], [1.523, 3.654, 6.821], [4.088, 1.219, 12.169], [0.596, 2.166, 9.532], [4.405, 4.109, 10.384], [0.493, 5.216, 5.125], [7.706, 6.03, 12.379], [6.892, 3.44, 6.985], [0.655, 2.616, 12.73], [9.544, 8.254, 8.081], [1.056, 6.641, 5.75], [9.419, 6.734, 10.356], [9.698, 9.274, 10.537], [0.643, 1.031, 10.667], [3.296, 7.754, 7.729], [2.926, 1.389, 6.604], [8.011, 1.134, 6.865], [10.454, 10.422, 12.834], [4.034, 4.242, 11.946], [10.473, 7.84, 5.568], [5.292, 7.533, 5.832], [9.605, 1.288, 6.837], [10.063, 10.273, 6.455], [5.278, 0.462, 9.518], [0.107, 3.94, 6.117], [7.954, 8.522, 5.978], [10.096, 2.412, 5.728], [6.175, 6.535, 12.048], [3.231, 2.254, 20.036], [0.473, 9.291, 20.267], [1.881, 4.072, 22.058], [8.601, 0.571, 23.44], [6.976, 2.296, 18.537], [4.6, 7.577, 21.864], [3.354, 0.574, 23.449], [6.015, 2.323, 22.339], [6.518, 5.897, 16.29], [1.711, 9.331, 18.692], [1.797, 2.137, 18.542], [9.852, 4.076, 21.854], [0.488, 2.436, 20.068], [9.851, 0.574, 21.858], [4.65, 2.327, 23.816], [5.684, 7.675, 18.232], [4.6, 0.577, 21.862], [0.768, 5.824, 22.34], [0.514, 7.652, 18.239], [8.166, 7.577, 18.147], [2.708, 3.967, 18.3], [9.849, 7.575, 21.854], [1.88, 7.576, 22.059], [5.775, 9.297, 20.223], [9.898, 2.326, 23.814], [7.458, 9.324, 23.863], [7.458, 5.819, 23.869], [7.041, 9.361, 18.538], [6.015, 9.324, 22.342], [3.22, 5.918, 19.77], [8.067, 4.058, 18.17], [2.208, 2.324, 23.875], [9.582, 7.533, 19.692], [9.55, 0.589, 19.744], [3.025, 7.821, 18.052], [2.209, 9.324, 23.874], [3.192, 9.324, 20.103], [3.353, 7.574, 23.451], [7.13, 0.573, 22.048], [4.6, 4.081, 21.864], [1.88, 0.574, 22.061], [0.147, 4.519, 17.788], [0.767, 2.323, 22.343], [8.177, 0.608, 18.266], [6.923, 5.856, 18.414], [5.719, 5.828, 20.134], [9.899, 9.32, 23.814], [8.604, 7.57, 23.441], [9.524, 4.15, 19.7], [7.457, 2.321, 23.863], [4.344, 0.549, 19.802], [4.372, 7.62, 19.742], [0.766, 9.323, 22.343], [1.843, 5.977, 18.237], [7.13, 4.074, 22.049], [5.53, 4.004, 18.194], [5.753, 2.356, 20.21], [5.698, 0.539, 18.393], [7.127, 7.572, 22.056], [3.353, 4.073, 23.45], [9.899, 5.821, 23.811], [8.603, 4.071, 23.439], [0.477, 5.749, 20.076], [0.461, 0.46, 18.305], [4.65, 5.824, 23.826], [6.806, 10.008, 16.234], [2.207, 5.824, 23.87], [4.248, 4.068, 19.74], [8.487, 9.303, 19.98], [8.415, 5.831, 19.941], [4.652, 9.326, 23.82], [6.013, 5.821, 22.347], [10.285, 4.285, 15.565], [4.434, 2.954, 16.356], [8.47, 2.375, 20.0], [2.343, 5.841, 16.297], [0.258, 3.831, 16.635], [4.417, 5.827, 16.142], [2.957, 0.498, 18.165], [0.897, 2.735, 16.683], [6.532, 7.924, 15.567], [4.867, 0.509, 15.687], [6.599, 1.763, 16.302], [8.362, 5.156, 15.66], [2.096, 5.047, 14.396], [4.085, 9.103, 16.553], [6.084, 0.599, 16.072]]}, "structure_after_r2SCAN": {"cell_angstrom": [10.5, 10.5, 29.0], "elements": "Si Si O O Si O Si O Si Si O O O O O O Si O O Si O O Si O O O O O Si O O O O Si O O Si Si O O Si O Si Si O O Si Si O O O O O O Si O O O O O O O Si O O Si O Si Si O O Si O O O Hf Hf O Hf Hf O Hf Hf O O O O O O Hf O O O O O O O O O Hf Hf O O O Hf Hf O O O Hf O O O O Hf O Hf O O Hf Hf O Hf Hf Hf Hf O O O O O Hf O Hf O O O O O Hf O O O Hf O Ag O O C Ag O O Ag O O Ag Ag Ag C", "tags": "101011110001111000100001101100000001100111100011101010011100011000010001112212221112122122111221222121121112122221211122121121211122221121211122111111111111111", "positions_angstrom": [[0.804, 4.014, 11.86], [3.743, 7.962, 6.165], [9.6, 7.853, 12.691], [6.683, 7.696, 8.06], [9.263, 6.436, 11.932], [1.218, 7.816, 9.498], [6.271, 9.607, 12.018], [2.714, 5.628, 9.222], [7.82, 4.75, 7.218], [2.595, 2.684, 7.494], [5.491, 1.182, 6.331], [2.558, 0.78, 12.562], [5.018, 5.453, 12.5], [5.227, 0.156, 12.729], [6.065, 9.829, 10.403], [7.615, 5.301, 8.736], [2.109, 6.927, 8.474], [10.08, 1.79, 8.331], [6.088, 6.708, 10.45], [6.416, 6.373, 8.944], [4.412, 10.348, 8.293], [3.906, 3.559, 7.814], [4.159, 0.345, 6.757], [7.852, 9.862, 12.356], [5.927, 8.076, 12.537], [9.396, 4.462, 7.055], [4.323, 2.791, 12.612], [4.265, 1.181, 10.566], [6.806, 7.455, 6.448], [1.114, 6.364, 7.342], [6.284, 1.548, 8.828], [2.072, 2.208, 8.931], [2.573, 7.153, 5.313], [4.028, 4.717, 8.935], [5.128, 5.672, 8.282], [0.41, 3.6, 10.321], [10.094, 8.036, 9.583], [6.64, 1.864, 7.262], [7.368, 5.939, 6.193], [2.396, 4.543, 12.108], [0.975, 1.08, 12.261], [10.314, 5.234, 12.273], [9.404, 9.389, 12.133], [9.496, 8.738, 6.52], [3.752, 9.564, 5.865], [1.523, 3.654, 6.821], [4.094, 1.218, 12.186], [0.599, 2.165, 9.543], [4.417, 4.104, 10.367], [0.493, 5.216, 5.125], [7.718, 6.031, 12.332], [6.892, 3.44, 6.985], [0.667, 2.63, 12.722], [9.544, 8.254, 8.081], [1.056, 6.641, 5.75], [9.411, 6.753, 10.332], [9.71, 9.295, 10.528], [0.66, 1.031, 10.671], [3.296, 7.754, 7.729], [2.926, 1.389, 6.604], [8.011, 1.134, 6.865], [10.457, 10.433, 12.832], [4.044, 4.238, 11.931], [10.473, 7.84, 5.568], [5.292, 7.533, 5.832], [9.605, 1.288, 6.837], [10.063, 10.273, 6.455], [5.275, 0.464, 9.528], [0.107, 3.94, 6.117], [7.954, 8.522, 5.978], [10.096, 2.412, 5.728], [6.184, 6.534, 12.041], [3.206, 3.144, 19.638], [0.445, 10.183, 19.851], [1.852, 4.967, 21.652], [8.572, 1.466, 23.034], [6.963, 3.197, 18.12], [4.57, 8.472, 21.459], [3.325, 1.468, 23.044], [5.986, 3.218, 21.934], [6.541, 6.815, 15.898], [1.696, 10.225, 18.294], [1.788, 3.032, 18.161], [9.822, 4.97, 21.448], [0.463, 3.328, 19.67], [9.821, 1.469, 21.452], [4.621, 3.222, 23.41], [5.662, 8.575, 17.825], [4.571, 1.472, 21.456], [0.738, 6.718, 21.934], [0.495, 8.537, 17.838], [8.155, 8.49, 17.74], [2.728, 4.854, 17.888], [9.82, 8.47, 21.449], [1.851, 8.47, 21.654], [5.745, 10.197, 19.815], [9.869, 3.221, 23.408], [7.429, 10.219, 23.458], [7.428, 6.714, 23.463], [7.031, 10.266, 18.165], [5.986, 10.218, 21.936], [3.199, 6.807, 19.373], [8.068, 4.957, 17.757], [2.178, 3.219, 23.469], [9.563, 8.433, 19.287], [9.534, 1.489, 19.341], [3.003, 8.706, 17.661], [2.179, 10.219, 23.468], [3.165, 10.219, 19.701], [3.323, 8.469, 23.046], [7.1, 1.468, 21.642], [4.571, 4.976, 21.458], [1.851, 1.469, 21.656], [0.172, 5.312, 17.396], [0.738, 3.218, 21.937], [8.168, 1.494, 17.858], [6.911, 6.745, 18.028], [5.696, 6.726, 19.728], [9.87, 10.215, 23.408], [8.575, 8.465, 23.035], [9.504, 5.033, 19.302], [7.428, 3.216, 23.457], [4.329, 1.444, 19.393], [4.348, 8.515, 19.34], [0.737, 10.218, 21.937], [1.83, 6.87, 17.862], [7.101, 4.968, 21.644], [5.529, 4.906, 17.789], [5.725, 3.248, 19.788], [5.682, 1.426, 17.972], [7.098, 8.466, 21.65], [3.323, 4.968, 23.045], [9.87, 6.716, 23.405], [8.574, 4.966, 23.033], [0.457, 6.633, 19.656], [0.452, 1.366, 17.912], [4.62, 6.719, 23.42], [6.788, 10.985, 15.752], [2.178, 6.719, 23.465], [4.244, 4.957, 19.335], [8.459, 10.202, 19.595], [8.395, 6.728, 19.529], [4.622, 10.221, 23.414], [5.984, 6.716, 21.941], [10.306, 5.126, 15.174], [4.342, 3.891, 15.922], [8.442, 3.268, 19.588], [2.353, 6.738, 15.912], [0.295, 4.661, 16.234], [4.439, 6.748, 15.775], [2.946, 1.391, 17.76], [0.982, 3.59, 16.234], [6.549, 8.879, 15.314], [4.846, 1.523, 15.271], [6.599, 2.724, 15.916], [8.383, 5.993, 15.324], [2.314, 5.44, 14.294], [4.091, 10.055, 16.159], [6.074, 1.574, 15.64]]}, "run_times": ["melt and quench of 2 cells with the learned potential PET-MAD, 64 runs (159 atoms): 2,135 to 7,452 s each on 4 vCPUs (AMD EPYC, Intel Xeon).", "r²SCAN relaxation, 126 runs (159 atoms): 114 to 886 s each on 16 vCPUs (AMD EPYC, Intel Xeon).", "HSE06 single point, 4 runs (159 atoms): 567 to 666 s each on 16 vCPUs (AMD EPYC, Intel Xeon)."]}